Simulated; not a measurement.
{"title": "On CuCl₂(001), one Cu atom takes 2 NMe₃", "sort": "ligand addition", "process": "A model of a step in thermal atomic layer etching. Materials and reagents are varied systematically, so this pair needn't be a known or workable etch.", "surface": "CuCl₂(001). The reacting atom is one of the top Cu atoms, chosen for its low coordination. It starts with 4 Cl as neighbours, of which no Cl is terminal.", "notation": "Each energy is that of its equation's right side less the left, so it's negative where energy is released. What isn't in square brackets is a gas. NMe₃ is trimethylamine.", "series": [{"series": "On chlorides, heavier halides and chlorinated surfaces, a metal atom takes 2 NMe₃", "what_changes": "the surface", "here": "CuCl₂(001)"}, {"series": "On CuCl₂(001), one Cu atom takes 2 of a neutral base", "what_changes": "the ligand", "here": "NMe₃"}, {"series": "On CuCl₂(001), one Cu atom takes one NMe₃ after another", "what_changes": "their number", "here": 2}], "method": {"slab": "The slab was cut from the crystal, at r²SCAN+rVV10's lattice, as a stoichiometric and nonpolar one whose ending the learned potential PET-MAD chose. Both its sides were relaxed in r²SCAN+rVV10 before its lowest atoms were held. Its ions start in high spin, all parallel. The searches for lower electronic states keep that order, and no Hubbard U is used. For this record DFT relaxed all but the 30 held atoms of the slab's 90 (Cu₃₀Cl₆₀), in a periodic cell of 13.04 by 13.04 Å at 101° (1.67 nm²) that is 27.5 Å high.", "dft": "Plane-wave PAW DFT in our DFT code, with a cutoff of 570 eV (around which the plane waves fade out), the Γ point alone, Gaussian smearing of 0.02 eV and a dipole correction. Each gas is one molecule in a box, at the same cutoff. Structures were converged on r²SCAN+rVV10's own forces, to 0.03 eV/Å unless a doubt says otherwise, by our optimiser, in which a learned potential only chooses the next point. Each energy is then a single point with a search for lower electronic states, magnetic ones included. The values in HSE06-D3(BJ), rev-vdW-DF2 and RPBE are such single points on r²SCAN+rVV10's structures, and not those methods' own minima or saddles. RPBE has no dispersion term, so can put a state that dispersion binds, as it does a large adsorbed molecule, far too high.", "search": "Each changed surface was searched with the potential PET-MAD-S 1.6, learned from r²SCAN without spin, with D3(BJ) added, in 144 to 720 relaxations from random starts, short hot dynamics, ligands placed anew and hops of anions. The lowest forms were then annealed and ranked again by a second learned potential, for further starts. Only forms in which every ligand is whole and bonded to the reacting atom, and no other metal atom has moved by over 1.6 Å, were counted. Those counts include a deeper search, from new starts and with more moves of anions, for the surface with 2 NMe₃ on its Cu atom and the surface without its Cu atom and 2 Cl. The vacancy was also searched without the limit on moves, which gained 0.1 eV at most. Molecules' shapes and spins were searched with the learned potential OrbMol-v2. DFT relaxed the lowest one or few of each, and its own lowest is given. A lower form may exist.", "crystal": "The bulk crystal is CuCl₂ in the space group C2/m, relaxed in r²SCAN+rVV10, with a 7×7×4 mesh of k-points. It starts as a ferromagnet, and its largest moment in μB ends at 0.7 in HSE06-D3(BJ), 0.5 in RPBE, 0.5 in rev-vdW-DF2 and 0.6 in r²SCAN+rVV10."}, "known_errors": ["This sort of step hasn't been checked against measurements on surfaces.", "A search with twice the effort and another seed led DFT to a form of one of the changed surfaces over 0.1 eV lower in 11 of 46 repeated cases (by up to 1.33 eV). Those repeats were made without any deeper search. On halides, slabs with 1.5 to 2.1 times the atoms changed 12 cases' energies by 0.076 eV on average (2.1% of their mean size), and by at most 0.22. VASP, on the same structures and where it found the same total moments, changed 26 cases' energies by 0.035 eV on average (1.3% of their mean size), and by at most 0.18. A finer k-mesh changed 24 cases' energies by 0.007 eV on average (0.2% of their mean size), and by at most 0.08.", "With two or more ligands on the atom, one search alone can miss a far lower form. ", "Molecules and crystals passed our check of the changes between like cases, against measured or tabulated enthalpies, which include the vibrations that these energies lack. r²SCAN+rVV10's mean errors, with their shares of the enthalpies' mean size, were 0.17 eV (5%) for 19 sublimations of halides, 0.10 eV (9%) for 13 gaseous dimers and adducts, 0.31 eV (33%) for 9 gas reactions that each exchange two to four F for Cl (half of it from InF₃ alone) and 0.33 eV (35%) for 4 reactions that form gaseous acetylacetonates. In the first two groups its values mostly lie above the enthalpies. On r²SCAN+rVV10's structures the four shares were 4, 8, 50 and 52% in HSE06-D3(BJ); 11, 10, 39 and 46% in rev-vdW-DF2; 43, 42, 41 and 53% in RPBE; 4, 5, 35 and 24% in ωB97M-V.", "Energies are electronic ones, extrapolated to no smearing, with no zero-point, thermal or entropy terms and no spin–orbit coupling. They hold for this slab and coverage, and the slab's size wasn't varied for this case.", "These are differences between minima. No barrier was calculated, nor any decomposition of the ligands, and each gas is the one written molecule, though some would condense or form larger ones."], "values": [{"quantity": "energy to take up the last ligand", "definition": "[the surface with 1 NMe₃ on its Cu atom] + NMe₃ → [the surface with 2 NMe₃ on its Cu atom]", "eV": {"r²SCAN+rVV10": -0.04, "HSE06-D3(BJ)": -0.03, "rev-vdW-DF2": -0.29, "RPBE": 0.39}, "agreement": "The 3 methods with dispersion agree on the sign, and span 0.26 eV. RPBE, without dispersion, has the opposite sign to r²SCAN+rVV10."}, {"quantity": "energy for the atom to leave with its ligands", "definition": "[the surface with 2 NMe₃ on its Cu atom] → [the surface without its Cu atom and 2 Cl] + CuCl₂(NMe₃)₂", "eV": {"r²SCAN+rVV10": 1.54, "HSE06-D3(BJ)": 1.66, "rev-vdW-DF2": 1.47, "RPBE": -0.53}, "agreement": "The 3 methods with dispersion agree on the sign, and span 0.19 eV, or 12% of r²SCAN+rVV10's value. RPBE, without dispersion, has the opposite sign to r²SCAN+rVV10."}, {"quantity": "energy for the atom to leave as its plain halide", "definition": "[the starting surface] → [the surface without its Cu atom and 2 Cl] + CuCl₂", "eV": {"r²SCAN+rVV10": 3.57, "HSE06-D3(BJ)": 3.71, "rev-vdW-DF2": 2.79, "RPBE": 1.26}, "agreement": "The 3 methods with dispersion agree on the sign, and span 0.92 eV, or 26% of r²SCAN+rVV10's value. RPBE, without dispersion, has the same sign as r²SCAN+rVV10."}, {"quantity": "energy of the whole removal from this site", "definition": "[the starting surface] + 2 NMe₃ → [the surface without its Cu atom and 2 Cl] + CuCl₂(NMe₃)₂", "eV": {"r²SCAN+rVV10": 1.08, "HSE06-D3(BJ)": 1.34, "rev-vdW-DF2": 0.76, "RPBE": 0.22}, "agreement": "The 3 methods with dispersion agree on the sign, and span 0.58 eV, or 54% of r²SCAN+rVV10's value. RPBE, without dispersion, has the same sign as r²SCAN+rVV10."}, {"quantity": "energy of the whole removal from the bulk crystal", "definition": "[one Cu atom's share of the bulk crystal] + 2 NMe₃ → CuCl₂(NMe₃)₂", "eV": {"r²SCAN+rVV10": -0.48, "HSE06-D3(BJ)": -0.25, "rev-vdW-DF2": -0.47, "RPBE": -0.51}, "agreement": "The 3 methods with dispersion agree on the sign, and span 0.23 eV, or 48% of r²SCAN+rVV10's value. RPBE, without dispersion, has the same sign as r²SCAN+rVV10."}], "notes": ["In 5 of the slabs the program warned of a lower magnetic state than the order that is kept.", "In the search for the surface with 1 NMe₃ on its Cu atom, the learned potential met a form 0.22 eV below its own lowest, in which a ligand was no longer bonded to the reacting atom, and which DFT didn't calculate. That form was passed over, so the state may be metastable.", "In the search for the surface with 2 NMe₃ on its Cu atom, the learned potential met a form 0.73 eV below its own lowest, in which a ligand broke up or bonded to another atom than a metal's, and which DFT didn't calculate. That form was passed over, so the state may be metastable.", "With 2 NMe₃, the Cu atom has moved 3.8 Å from its site, and is already partly removed.", "In RPBE and rev-vdW-DF2 a slab has next to no gap where r²SCAN+rVV10 gives it one, so those values are less sure.", "HSE06-D3(BJ)'s values are less sure, since the program warned of the surface with 2 NMe₃ on its Cu atom and the surface without its Cu atom and 2 Cl (lower energy magnetic state).", "rev-vdW-DF2's values are less sure, since the program warned of the starting surface, the surface with 1 NMe₃ on its Cu atom, the surface with 2 NMe₃ on its Cu atom, the surface without its Cu atom and 2 Cl and CuCl₂ (lower energy magnetic state, changed order, unconfirmed state, fractionally occupied shell).", "RPBE's values are less sure, since the program warned of the starting surface, the surface with 1 NMe₃ on its Cu atom, the surface with 2 NMe₃ on its Cu atom, the surface without its Cu atom and 2 Cl and CuCl₂ (lower energy magnetic state, changed orbitals)."], "states": {"about": "All of these are r²SCAN+rVV10's, unless a key names another method. An atom's number is its place in the cell, and a bonded neighbour is any atom within about 1.3 times the sum of the covalent radii. Atoms' moments are Hirshfeld's. A slab's gap and edges are those of the whole thin slab at its k-points, surface states and underside included, so they aren't the material's own. Where a molecule has no bound empty level, its LUMO is a state of its box. The dipole is the whole cell's, and is positive where its positive end is on top. Numbers differ from state to state. Positions are those of the reacting atom, its ligands and their bonded neighbours, or of the atoms around a vacancy, with the vacuum along +z.", "each": [{"state": "the starting surface", "formula": "Cu₃₀Cl₆₀", "bonded_neighbours_Å": {"Cu22": "Cl46 2.28, Cl54 2.28, Cl73 2.28, Cl81 2.28"}, "bonds_that_tie_it_to_the_surface_Å": {"Cu22": [2.28, 2.28, 2.28, 2.28]}, "bader_charges_e": {"Cu22": 1.01}, "moments_muB": {"cell": 30.0, "Cu22": 0.58, "sizes on the other Cu": "0.58 to 0.58"}, "gap_eV": {"r²SCAN+rVV10": 0.87, "HSE06-D3(BJ)": 2.53}, "band_edges_from_the_vacuum_eV": {"r²SCAN+rVV10": {"highest_filled": -7.12, "lowest_empty": -6.25}, "HSE06-D3(BJ)": {"highest_filled": -7.99, "lowest_empty": -5.46}}, "dipole_e_Å": 0.0, "positions_Å": "Cu22 5.84 7.99 13.11; Cl46 7.50 8.77 11.75; Cl54 5.40 6.21 11.75; Cl73 6.27 9.77 14.47; Cl81 4.18 7.21 14.47"}, {"state": "the surface with 1 NMe₃ on its Cu atom", "formula": "Cu₃₀C₃H₉NCl₆₀", "other_starts_relaxed_by_dft_lie_higher_by_eV": [0.14, 0.86], "bonded_neighbours_Å": {"Cu22": "N91 2.09, Cl73 2.28, Cl55 2.35, Cl81 2.40, Cl46 2.41"}, "bonds_that_tie_it_to_the_surface_Å": {"Cu22": [2.28, 2.35, 2.4, 2.41]}, "ligands'_bonds_to_metal_atoms_Å": ["NMe₃: N91–Cu22 2.09"], "rise_from_its_starting_place_Å": 1.63, "bader_charges_e": {"Cu22": 1.0, "N91": -1.02, "sum over the ligands": 0.26}, "moments_muB": {"cell": 30.0, "Cu22": 0.58, "sizes on the other Cu": "0.57 to 0.60"}, "gap_eV": {"r²SCAN+rVV10": 0.62, "HSE06-D3(BJ)": 2.29}, "dipole_e_Å": 1.1}, {"state": "the surface with 2 NMe₃ on its Cu atom", "formula": "Cu₃₀C₆H₁₈N₂Cl₆₀", "other_starts_relaxed_by_dft_lie_higher_by_eV": [0.0, 0.08, 0.24], "bonded_neighbours_Å": {"Cu22": "N104 2.07, N91 2.08, Cl73 2.18, Cl81 2.31"}, "bonds_that_tie_it_to_the_surface_Å": {"Cu22": [2.31]}, "ligands'_bonds_to_metal_atoms_Å": ["NMe₃: N91–Cu22 2.08", "NMe₃: N104–Cu22 2.07"], "rise_from_its_starting_place_Å": 3.63, "bader_charges_e": {"Cu22": 0.98, "N91": -1.04, "N104": -1.03, "sum over the ligands": 0.37}, "moments_muB": {"cell": 30.0, "Cu22": 0.58, "sizes on the other Cu": "0.57 to 0.60"}, "gap_eV": {"r²SCAN+rVV10": 0.49, "HSE06-D3(BJ)": 2.09}, "band_edges_from_the_vacuum_eV": {"r²SCAN+rVV10": {"highest_filled": -5.87, "lowest_empty": -5.38}, "HSE06-D3(BJ)": {"highest_filled": -6.8, "lowest_empty": -4.72}}, "dipole_e_Å": 1.12, "positions_Å": "Cu22 5.10 7.07 16.74; Cl73 6.68 6.01 17.81; Cl81 4.00 7.20 14.71; N91 6.00 8.94 16.56; C92 5.03 9.79 17.28; C93 6.14 9.44 15.18; C94 7.32 9.03 17.22; H95 4.06 9.73 16.80; H96 5.36 10.84 17.26; H97 4.97 9.47 18.32; H98 6.56 10.46 15.21; H99 6.80 8.78 14.62; H100 5.17 9.47 14.69; H101 7.24 8.71 18.25; H102 8.02 8.38 16.71; H103 7.68 10.07 17.17; N104 3.57 6.20 17.82; C105 2.25 6.73 17.41; C106 3.78 6.54 19.24; C107 3.59 4.74 17.66; H108 1.47 6.34 18.08; H109 2.26 7.82 17.47; H110 2.03 6.44 16.39; H111 2.98 6.09 19.85; H112 4.75 6.16 19.56; H113 3.75 7.62 19.38; H114 2.77 4.29 18.23; H115 4.55 4.36 18.01; H116 3.46 4.49 16.61"}, {"state": "NMe₃", "formula": "C₃H₉N", "bader_charges_e": {"N1": -1.03}}, {"state": "the surface without its Cu atom and 2 Cl", "formula": "Cu₂₉Cl₅₈", "other_starts_relaxed_by_dft_lie_higher_by_eV": [0.18, 0.59], "bonded_neighbours_Å": {"Cl53": "Cu24 2.13, Cu10 2.65", "Cl45": "Cu18 2.13, Cu6 2.65", "Cu24": "Cl53 2.13, Cl84 2.23, Cl61 2.26, Cl81 2.55", "Cu18": "Cl45 2.13, Cl69 2.23, Cl39 2.26, Cl70 2.55", "Cu10": "Cl54 2.27, Cl51 2.28, Cl62 2.29, Cl59 2.32, Cl53 2.65", "Cu6": "Cl54 2.27, Cl51 2.28, Cl46 2.29, Cl43 2.32, Cl45 2.65"}, "moments_muB": {"cell": 29.0, "sizes on the other Cu": "0.57 to 0.59"}, "gap_eV": {"r²SCAN+rVV10": 0.5, "HSE06-D3(BJ)": 2.05}, "dipole_e_Å": 0.07, "positions_Å": "Cu6 9.26 7.32 13.03; Cu10 7.19 4.78 13.03; Cu18 7.91 10.75 12.78; Cu24 3.55 5.42 12.78; Cl45 7.45 8.87 11.88; Cl53 5.30 6.25 11.88"}, {"state": "CuCl₂(NMe₃)₂", "formula": "CuC₆H₁₈N₂Cl₂", "bonded_neighbours_Å": {"Cu1": "N17 2.08, N4 2.08, Cl3 2.21, Cl2 2.21"}, "bader_charges_e": {"Cu1": 0.97, "Cl2": -0.66, "Cl3": -0.66, "N4": -1.03, "N17": -1.03}, "moments_muB": {"molecule": 1.0, "Cu1": 0.58, "Cl2": 0.11, "Cl3": 0.11}, "homo_lumo_gap_eV": {"r²SCAN+rVV10": 1.48, "HSE06-D3(BJ)": 3.28}, "positions_Å": "Cu1 9.88 8.61 7.99; Cl2 10.77 9.99 6.50; Cl3 8.81 6.68 8.09; N4 8.21 9.79 8.36; C5 7.34 9.73 7.17; C6 8.60 11.18 8.62; C7 7.47 9.27 9.53; H8 7.90 10.11 6.32; H9 6.45 10.34 7.32; H10 7.06 8.69 6.99; H11 7.71 11.79 8.83; H12 9.13 11.57 7.76; H13 9.26 11.22 9.50; H14 6.59 9.91 9.72; H15 8.11 9.29 10.41; H16 7.15 8.25 9.34; N17 11.68 7.88 8.69; C18 12.61 8.99 9.00; C19 12.26 7.03 7.64; C20 11.48 7.08 9.92; H21 12.78 9.57 8.10; H22 13.56 8.58 9.38; H23 12.17 9.63 9.76; H24 11.57 6.22 7.42; H25 12.41 7.63 6.74; H26 13.22 6.62 7.97; H27 12.44 6.71 10.28; H28 10.81 6.25 9.70; H29 11.02 7.71 10.69"}, {"state": "CuCl₂", "formula": "CuCl₂", "bonded_neighbours_Å": {"Cu1": "Cl2 2.03, Cl3 2.03"}, "bader_charges_e": {"Cu1": 0.87, "Cl3": -0.43}, "moments_muB": {"molecule": 1.0, "Cu1": 0.49, "Cl2": 0.26, "Cl3": 0.26}}]}, "run_times": ["r²SCAN+rVV10 relaxation in our DFT code, with the learned potential PET-MAD choosing the steps, 15 runs (87 to 116 atoms): 189 to 2,038 s each on 16 vCPUs (AMD EPYC, Intel Xeon).", "r²SCAN+rVV10 single point in our DFT code, with a search for lower electronic states, 15 runs (87 to 116 atoms): 120 to 535 s each on 16 vCPUs (AMD EPYC, Intel Xeon).", "search for low forms with the learned potential PET-MAD and D3(BJ), 7 runs (87 to 116 atoms): 682 to 4,170 s each on 16 vCPUs (AMD EPYC).", "search for low forms with the learned potential PET-MAD and D3(BJ) (90 atoms): 885 s on 32 vCPUs (Intel Xeon).", "rev-vdW-DF2 single point in our DFT code, with a search for lower electronic states, 5 runs (87 to 116 atoms): 92 to 1,296 s each on 16 vCPUs (AMD EPYC, Intel Xeon).", "RPBE single point in our DFT code, with a search for lower electronic states, 5 runs (87 to 116 atoms): 75 to 263 s each on 16 vCPUs (AMD EPYC, Intel Xeon, Intel Xeon 6975P-C).", "HSE06-D3(BJ) single point in our DFT code, with a search for lower electronic states, 3 runs (87 to 90 atoms): 19 to 24 s each on one H200.", "anneals by molecular dynamics, and relaxations with a learned potential, and not DFT, 4 runs (87 to 116 atoms): 73 to 106 s each on one shared H100.", "HSE06-D3(BJ) single point in our DFT code, with a search for lower electronic states, 2 runs (103 to 116 atoms): 27 to 37 s each on one H100.", "search for a molecule's low forms with the learned potential OrbMol-v2, 3 runs (3 to 29 atoms): 11 to 67 s each on 8 vCPUs (AMD EPYC).", "r²SCAN+rVV10 relaxation of a molecule in our DFT code, with the learned potential OrbMol-v2 choosing the steps, 3 runs (3 to 29 atoms): 27 to 165 s each on 16 vCPUs (AMD EPYC).", "r²SCAN+rVV10 single point of a molecule in our DFT code, with a search for lower electronic states, 2 runs (3 to 13 atoms): 40 to 78 s each on 8 vCPUs (AMD EPYC).", "rev-vdW-DF2 single point of a molecule in our DFT code, with a search for lower electronic states, 2 runs (3 to 13 atoms): 22 to 66 s each on 8 vCPUs (AMD EPYC).", "RPBE single point of a molecule in our DFT code, with a search for lower electronic states, 2 runs (3 to 13 atoms): 11 to 74 s each on 8 vCPUs (AMD EPYC).", "HSE06-D3(BJ) single point of a molecule in our DFT code, with a search for lower electronic states (13 atoms): 30 s on 8 vCPUs (AMD EPYC).", "ωB97M-V single point of a molecule in our DFT code, with a search for lower electronic states (13 atoms): 89 s on 8 vCPUs (AMD EPYC).", "r²SCAN+rVV10 single point of a molecule in our DFT code, with a search for lower electronic states (29 atoms): 102 s on 16 vCPUs (AMD EPYC).", "rev-vdW-DF2 single point of a molecule in our DFT code, with a search for lower electronic states (29 atoms): 157 s on 16 vCPUs (Intel Xeon).", "RPBE single point of a molecule in our DFT code, with a search for lower electronic states (29 atoms): 49 s on 16 vCPUs (AMD EPYC 9755).", "HSE06-D3(BJ) single point of a molecule in our DFT code, with a search for lower electronic states (29 atoms): 21 s on one H100.", "ωB97M-V single point of a molecule in our DFT code, with a search for lower electronic states (29 atoms): 34 s on one H100.", "HSE06-D3(BJ) single point of a molecule in our DFT code, with a search for lower electronic states (3 atoms): 17 s on one H200.", "ωB97M-V single point of a molecule in our DFT code, with a search for lower electronic states (3 atoms): 19 s on one H200.", "r²SCAN+rVV10 single point of the bulk crystal in our DFT code, with a search for lower electronic states (3 atoms): 8 s on 16 vCPUs (AMD EPYC).", "rev-vdW-DF2 single point of the bulk crystal in our DFT code, with a search for lower electronic states (3 atoms): 7 s on 16 vCPUs (AMD EPYC).", "RPBE single point of the bulk crystal in our DFT code, with a search for lower electronic states (3 atoms): 7 s on 16 vCPUs (AMD EPYC).", "HSE06-D3(BJ) single point of the bulk crystal in our DFT code, with a search for lower electronic states (3 atoms): 12 s on one H100."]}